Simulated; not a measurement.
{"material": "amorphous Ge₃₅As₂₈Se₃₇", "family": "selector and phase-change alloys", "design": {"base": "Ge", "second": "Se", "second_percent": 37, "third": "As", "third_percent": 28, "fourth": null, "fourth_percent": 0}, "nominal_atomic_percent": {"As": 28.0, "Ge": 35.0, "Se": 37.0}, "method": "One cell of this glass, which learned potentials quenched from the melt and DFT then relaxed. One cell's values scatter about the glass's. The melts were cooled under a load, which was chosen to bring six trial glasses near their measured densities. So fast a quench leaves more disorder than a real glass has, and the composition may really crystallise or unmix. VASP then calculated the cells in r²SCAN+rVV10 at one k-point, without spin. A learned potential proposes how the ions follow a strain or a field, and directions in which it slides are pinned. That can leave one cell's modulus a fifth too high. The moduli are Voigt's averages, an upper bound. Neighbours are counted within 0.4 Å of the sum of their covalent radii but not across four-membered rings, and their means are over the atoms. The mean bond length averages each kind of bond's median. The formation energy is from the elements' crystals and molecules, with no correction. The electrons' responses are plain r²SCAN's. The spectrum is of independent electrons on a finer mesh, with the empty bands raised by HSE06's shift. Tauc's line is fitted where α is 100,000 to 400,000 per cm. The index is at 1550 nm, from that spectrum alone. The index leaves out the defects' absorption, below the Tauc gap or under 0.25 eV in r²SCAN. A nearly gapless cell's index can be a fifth from the others'.", "check_against_measurements": {"summary": "Against measurements on chalcogenide films and glasses, this method's mean error, and its root-mean-square error in a change, were: density 3% low and 4% (32 cases, and 1 with no value); Young's modulus 14% low and 20% (32 cases); index 7% high and 11% (18 cases); dielectric constant κ 4% high and 24% (8 cases, and 2 with no value); Tauc gap 22% low and 29% (27 cases). Over amorphous materials of all sorts, they were 1% high and 2% for 50 bond lengths, and 1% high and 13% for 53 coordination numbers. Between like materials the Tauc gap did no better than predicting no change. There were too few cases to judge dielectric constant κ. No formation energy or thermal conductivity was compared.", "properties": {"density": {"bar": "met", "least_change_taken_as_resolved": "10%"}, "Young's modulus": {"bar": "missed, with an error in a change of 20%, against a bar of 13% and 44% for predicting no change", "least_change_taken_as_resolved": "22%"}, "refractive index": {"bar": "missed, with an error in a change of 11%, against a bar of 3.5% and 22% for predicting no change", "least_change_taken_as_resolved": "13%"}, "mean bond length": {"bar": "missed, with an error in a change of 2.7% among films, against a bar of 2% and 22% for predicting no change", "least_change_taken_as_resolved": "4%"}, "mean coordination number": {"bar": "missed, with an error in a change of 13% (15% among films), against a bar of 10% and 69% for predicting no change", "least_change_taken_as_resolved": "17%"}}, "failed": {"Tauc gap, between like materials": "an error in a change of 29%, against a bar of 9% and 24% for predicting no change"}}, "atoms_in_the_cell": {"As": 28, "Ge": 35, "Se": 37}, "density_g_per_cm3": 4.715, "youngs_modulus_gpa": 29.147, "mean_coordination": 3.04, "mean_bond_length_angstrom": 2.459, "formation_energy_ev_per_atom": -0.055, "static_dielectric_constant": 17.242, "refractive_index": 3.616, "tauc_gap_ev": 0.831, "bulk_modulus_gpa": 22.148, "shear_modulus_gpa": 11.38, "electronic_dielectric_constant": 10.956, "hse06_gap_between_levels_at_gamma_ev": 0.715, "failures": [], "structure_from_the_learned_potential": {"cubic_cell_side_angstrom": 13.835, "positions_angstrom": {"As": [[9.086, 6.327, 12.515], [7.007, 2.285, 1.813], [12.879, 3.028, 9.27], [11.082, 7.676, 13.096], [1.726, 13.535, 1.379], [6.102, 6.202, 7.122], [2.057, 8.363, 1.725], [10.707, 4.553, 11.797], [5.699, 3.956, 6.119], [2.865, 5.912, 5.172], [10.318, 2.993, 13.703], [1.202, 3.807, 10.229], [5.38, 8.061, 4.272], [7.695, 4.396, 4.681], [13.548, 7.66, 7.194], [3.054, 9.863, 5.549], [8.478, 5.864, 6.518], [0.153, 8.234, 3.395], [10.682, 7.159, 9.199], [0.29, 3.091, 12.427], [8.498, 7.44, 10.332], [12.389, 1.717, 11.331], [1.054, 4.265, 5.065], [12.815, 5.291, 12.905], [7.082, 9.599, 5.257], [10.298, 10.058, 2.989], [0.239, 6.036, 10.855], [10.111, 7.647, 3.39]], "Ge": [[11.913, 3.981, 3.008], [10.408, 8.859, 7.364], [7.829, 10.488, 3.074], [7.842, 2.812, 13.325], [5.761, 9.342, 2.094], [3.049, 6.342, 2.727], [8.966, 8.033, 5.532], [9.318, 12.983, 13.242], [13.395, 5.799, 3.909], [4.663, 9.543, 11.965], [6.933, 5.806, 9.394], [13.54, 1.248, 7.614], [8.554, 0.594, 2.612], [3.209, 11.833, 0.393], [9.112, 10.418, 10.752], [10.559, 9.769, 0.556], [5.122, 0.905, 1.056], [11.142, 8.821, 10.936], [9.482, 1.148, 4.847], [12.957, 1.155, 5.074], [1.472, 7.95, 5.434], [0.063, 13.659, 10.973], [8.176, 0.62, 6.974], [3.692, 7.482, 10.856], [6.749, 12.277, 7.197], [2.832, 12.945, 7.121], [5.939, 3.025, 11.067], [3.661, 9.605, 7.969], [11.136, 12.539, 7.519], [1.995, 1.369, 13.312], [1.7, 3.158, 2.783], [6.769, 2.531, 7.792], [6.588, 6.143, 3.36], [12.794, 11.64, 11.964], [6.478, 10.627, 10.386]], "Se": [[5.977, 9.182, 8.499], [13.248, 9.811, 10.536], [12.044, 6.279, 5.958], [7.14, 12.745, 3.511], [2.891, 11.54, 9.097], [6.283, 12.833, 9.576], [2.365, 0.286, 11.225], [2.667, 7.558, 8.739], [4.839, 2.058, 9.074], [12.49, 9.817, 6.732], [5.343, 5.652, 11.171], [8.094, 3.694, 9.515], [13.241, 2.352, 1.985], [11.13, 13.217, 4.916], [13.518, 12.911, 8.756], [12.623, 11.048, 0.413], [3.557, 0.278, 2.773], [5.32, 12.71, 13.594], [8.153, 7.327, 1.956], [1.323, 5.248, 1.517], [7.818, 0.625, 12.214], [2.476, 10.442, 12.487], [9.981, 4.471, 1.73], [10.438, 13.589, 1.39], [11.132, 2.999, 5.18], [10.629, 12.547, 11.232], [3.41, 10.403, 2.413], [4.004, 2.595, 13.568], [9.247, 10.774, 8.233], [4.987, 5.194, 1.903], [2.036, 6.644, 12.329], [4.853, 13.324, 5.99], [2.101, 1.354, 7.302], [5.54, 8.22, 13.784], [8.483, 10.745, 13.551], [10.059, 0.762, 8.401], [1.438, 11.638, 5.664]]}}, "structure_relaxed_by_dft": {"cubic_cell_side_angstrom": 13.861, "positions_angstrom": {"As": [[8.979, 6.379, 12.47], [7.155, 2.248, 1.681], [12.66, 2.858, 9.621], [11.009, 7.752, 12.881], [1.871, 13.697, 1.321], [6.123, 6.251, 7.092], [2.196, 8.315, 1.642], [10.696, 4.652, 11.842], [5.786, 4.021, 6.029], [2.859, 5.973, 5.248], [10.413, 3.002, 13.679], [0.939, 3.868, 10.46], [5.42, 8.062, 4.197], [7.815, 4.461, 4.633], [13.521, 7.536, 6.996], [2.99, 9.953, 5.6], [8.52, 5.9, 6.521], [0.231, 8.26, 3.217], [10.608, 7.147, 9.124], [0.343, 3.096, 12.75], [8.441, 7.549, 10.293], [12.569, 1.515, 11.738], [0.873, 4.522, 5.356], [12.55, 5.684, 13.12], [7.046, 9.596, 5.247], [10.389, 10.001, 2.994], [0.101, 6.139, 11.072], [10.092, 7.604, 3.39]], "Ge": [[11.942, 3.959, 3.004], [10.413, 8.915, 7.356], [7.889, 10.503, 3.072], [7.946, 2.765, 13.195], [5.883, 9.307, 1.997], [3.11, 6.257, 2.789], [8.952, 8.084, 5.524], [9.5, 12.984, 13.235], [13.544, 5.795, 3.642], [4.451, 9.695, 11.913], [6.882, 5.84, 9.403], [13.437, 1.24, 7.848], [8.72, 0.64, 2.576], [3.237, 11.84, 0.432], [9.213, 10.586, 10.679], [10.674, 9.761, 0.564], [5.311, 0.842, 0.908], [11.205, 8.958, 10.706], [9.542, 1.222, 4.855], [12.969, 1.259, 5.279], [1.46, 8.013, 5.337], [0.276, 13.599, 11.051], [8.124, 0.569, 6.909], [3.576, 7.484, 10.971], [6.613, 12.227, 7.185], [2.701, 12.98, 7.138], [5.936, 2.985, 10.949], [3.52, 9.641, 8.046], [11.121, 12.58, 7.484], [2.163, 1.454, 13.251], [1.563, 2.889, 3.439], [6.843, 2.578, 7.719], [6.654, 6.166, 3.302], [13.061, 11.555, 12.034], [6.441, 10.775, 10.479]], "Se": [[5.845, 9.281, 8.527], [13.476, 9.674, 10.651], [11.904, 6.613, 5.447], [7.269, 12.785, 3.429], [2.768, 11.598, 9.131], [6.151, 12.926, 9.517], [2.574, 0.217, 11.272], [2.42, 7.663, 8.886], [4.833, 2.185, 8.899], [12.589, 9.787, 6.897], [5.251, 5.575, 11.126], [8.14, 3.77, 9.48], [13.25, 2.196, 2.203], [11.186, 13.296, 4.915], [13.435, 12.903, 8.864], [12.738, 10.98, 0.474], [3.732, 0.459, 2.658], [5.396, 12.601, 13.563], [8.109, 7.399, 1.829], [1.47, 4.832, 1.773], [7.99, 0.516, 12.138], [2.213, 10.403, 12.758], [9.964, 4.379, 1.756], [10.607, 13.639, 1.347], [11.154, 3.125, 5.247], [10.897, 12.517, 11.293], [3.455, 10.36, 2.432], [4.223, 2.597, 13.478], [9.247, 10.873, 8.116], [5.037, 5.113, 1.938], [2.02, 6.446, 12.486], [4.679, 13.17, 5.906], [1.986, 1.361, 7.422], [5.538, 8.32, 13.696], [8.616, 10.761, 13.611], [9.977, 0.686, 8.416], [1.294, 11.667, 5.703]]}}, "run_times": ["melt and quench on a learned NEP in LAMMPS, and an anneal on PET-MAD-S 1.6, 6 runs (100 atoms): 1,130 to 1,218 s each on 4 vCPUs (AMD EPYC).", "r²SCAN+rVV10 relaxation in VASP, 6 runs (100 atoms): 415 to 1,268 s each on 16 vCPUs (AMD EPYC).", "r²SCAN response to a field in VASP, 4 runs (100 atoms): 1,187 to 5,014 s each on 16 vCPUs (AMD EPYC, Intel Xeon).", "r²SCAN+rVV10 force constants in VASP, 4 runs (100 atoms): 465 to 720 s each on 16 vCPUs (AMD EPYC, Intel Xeon).", "r²SCAN+rVV10 elastic constants in VASP, 6 runs (100 atoms): 629 to 1,464 s each on 16 vCPUs (AMD EPYC, Intel Xeon).", "HSE06 levels in VASP, 4 runs (100 atoms): 105 to 282 s each on 16 vCPUs (AMD EPYC, Intel Xeon).", "r²SCAN optical spectrum in VASP, 4 runs (100 atoms): 333 to 699 s each on 16 vCPUs (AMD EPYC)."]}